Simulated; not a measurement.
{"what": "The passage of one Al atom through monolayer 1T-SnS₂ with one S vacancy in the upper face.", "series": ["Metals through monolayer 1T-SnS₂ with one S vacancy in the upper face (the metal changes)", "Al through openings in monolayer 1T-SnS₂ (the opening changes)", "Al through sheets with one chalcogen vacancy in the upper face (the sheet changes)"], "method": "Plane-wave PAW DFT in our DFT code, with a smooth cutoff about 330 eV, Gaussian smearing of 0.01 eV, a dipole correction and a search for lower electronic states at each minimum and top. Structures, and every value that names no other method, are from r²SCAN+rVV10 on Γ alone, at its own lattice constant. The values of HSE06+rVV10, rev-vdW-DF2, RPBE are single points at those structures, and not their own minima or saddles. HSE06's rVV10 has our DFT code's own fitted damping. RPBE has no dispersion. Each value under energies includes the change that r²SCAN+rVV10 gave on a Γ-centred 3×3 k-mesh. The periodic cell is neutral, with one guest, and the sheet free-standing, with no substrate, metal film or field. Energies are static, with no zero-point or thermal terms, and with collinear spin and no spin–orbit coupling.", "search": "The learned potential PET-MAD-S 1.6 proposed the structures: it dropped the atom on up to ten spots of each face (or of one, where they're alike) and put it at 16 random places in the sheet, all within 2.7 Å of the defect's middle, and relaxed 7 ways through, of which 3 had their minima relaxed in DFT. The minima and tops given here were then relaxed in r²SCAN+rVV10, with every atom free and the cell fixed, the tops by a climbing elastic band. The atom was also dropped into the widest channel in r²SCAN+rVV10 itself. The path is the lowest over all those hops, which may be joined through copies by symmetry. Hops that looked far lower than the highest weren't climbed. No search was made for a path on which one of the sheet's atoms goes on in the guest's place, so a lower route may exist. The landings and the path were chosen on the coarser k-mesh. In choosing the deepest minimum, one more within 0.15 eV of the lowest was also compared on the finer one.", "lab_check": "The barriers are unchecked, as we found no measured one for a metal's passage through a known opening. Against related measurements, mostly on supported sheets or bulk crystals, r²SCAN+rVV10 missed two of our marks. Taking a top under the free atom's energy plus 0.3 eV as passable, it gave 4 of 5 reported outcomes (3 of them inferred with DFT's help), but not the only one that was blocked, Au at bilayer silica. For K on graphene it gave a binding 46% (0.46 eV) stronger, and a height just over 7% lower, than those on graphite, against marks of 25% and 7%. It met our marks on 6 bond lengths in graphene's holes (1.2% off on average; 4 are EXAFS fits of N-doped carbon powders) and on adatoms' sites and magnetism (5 of 6 right, but not Co's site).", "known_errors": "The search can miss a lower path or minimum. A second one, with other random starts and twice the effort, moved 5 of 58 random cases' barriers by over 0.1 eV: one down by 0.4 eV (53%), and four up by 8 to 14%. Another learned potential led DFT to a barrier over 0.1 eV lower in 2 of 27 (by 4 to 5%), and to such a deeper minimum in 1 of 28 (by 7% of its binding). Cells about twice as large moved 10 barriers by 0.05 eV on average (1.5% of their mean, but 45% of the smallest), and their binding energies by up to 7%, though the cases that depend most on the k-mesh weren't among them. In 4 cases VASP, on the same structures, differed by up to 0.02 eV in the barrier (at most 8%) and up to 0.13 eV in the binding energy (29% of that one).", "definitions": "A minimum counts if the guest has pulled none of the sheet's atoms from its place and lies within 3.5 Å of the defect's axis, or else only where no other was found. A landing is the lowest such one that an atom dropped from that side relaxed into, which can lie within the sheet, or at which the proposed paths stopped at over 2.0 Å from the middle on that side, if the way from there has the same top. A barrier is the path's top over that landing, so it leaves out the energy to get away again afterwards. The binding energy is the free atom's and the empty sheet's, less that of the deepest minimum that counts, which needn't lie on the path. A height is over the sheet's middle plane, as that lies about the atom. The solid metal is fcc Al. An atom is out of its place if it has lost over half of its bonds or, except at a landing, if the guest has taken its site. Such exchanges weren't searched for, and can lie much deeper.", "doubts": ["Some of these results are doubtful; see the notes after them."], "empty_sheet": {"cell": "Sn16S31", "unstrained_lattice_constant_A": 3.655, "faces_are_alike": false, "widest_straight_channel_radius_to_the_nuclei_A": 1.97, "cell_moment_muB": {"r²SCAN+rVV10": 0.0, "HSE06+rVV10": 0.0, "rev-vdW-DF2": 0.0, "RPBE": 0.0}, "highest_filled_and_lowest_empty_level_from_the_upper_vacuum_eV": {"r²SCAN+rVV10": [-6.21, -5.1], "HSE06+rVV10": [-6.47, -4.92]}, "about": "This is the lowest form that was found from starts near the plain cut. One whose atoms have hopped to other sites could be lower.", "largest_move_as_the_opening_relaxed_A": 0.54}, "free_atom_moment_muB": {"r²SCAN+rVV10": 1.0, "HSE06+rVV10": 1.0, "rev-vdW-DF2": 1.0, "RPBE": 1.0}, "outcome": "A trap lies on the path, out of which the atom has to climb about 2.6 eV in r²SCAN+rVV10, more than the barrier from above. On the way from below the atom meets a trap, out of which it has to climb about 2.8 eV in r²SCAN+rVV10, more than the barrier from that side. The highest hop stays outside the sheet, on one face, so the crossing itself is easier than the barrier. In its deepest minimum the guest has taken the site of one Sn, which it has pushed 2.0 Å away. That minimum still counts, as that atom keeps at least half of its bonds and this is a landing.", "energies": {"barrier_from_above_eV": {"r²SCAN+rVV10": 0.92, "HSE06+rVV10": 0.96, "rev-vdW-DF2": 0.62, "RPBE": 0.7}, "barrier_from_below_eV": {"r²SCAN+rVV10": 2.58, "HSE06+rVV10": 2.46, "rev-vdW-DF2": 2.45, "RPBE": 2.59}, "binding_energy_eV": {"r²SCAN+rVV10": 4.95, "HSE06+rVV10": 4.71, "rev-vdW-DF2": 4.94, "RPBE": 4.58}, "top_over_the_free_atom_eV": {"r²SCAN+rVV10": -2.38, "HSE06+rVV10": -2.25, "rev-vdW-DF2": -2.49, "RPBE": -1.99}, "deepest_minimum_over_the_solid_metal_eV": {"r²SCAN+rVV10": -1.22}, "top_over_the_solid_metal_eV": {"r²SCAN+rVV10": 1.36}}, "landing_from_below": {"nearest_neighbours_A": {"S": [2.25, 2.25, 2.27, 2.33]}, "guest_hirshfeld_moment_muB": 0.01, "guest_bader_charge_e": 2.35, "sheet_bonds_opened": ["S–Sn from 2.64 to 5.12 Å"], "largest_move_of_a_sheet_atom_A": 1.99, "cell_moment_muB": {"r²SCAN+rVV10": 1.0, "HSE06+rVV10": 1.0, "rev-vdW-DF2": 1.0, "RPBE": 1.0}, "about_the_moments": "On the finer k-mesh r²SCAN+rVV10 gives the cell 0.56 μB, so these moments, and the splitting of any levels, come partly from the coarser one.", "highest_filled_and_lowest_empty_level_from_the_upper_vacuum_eV": {"r²SCAN+rVV10": [-5.2, -5.06], "HSE06+rVV10": [-5.2, -4.89]}}, "top_of_the_path": {"nearest_neighbours_A": {"S": [2.37, 2.56], "Sn": [2.89]}, "guest_hirshfeld_moment_muB": 0.08, "guest_bader_charge_e": 1.05, "largest_move_of_a_sheet_atom_A": 0.31, "cell_moment_muB": {"r²SCAN+rVV10": 1.0, "HSE06+rVV10": 1.0, "rev-vdW-DF2": 1.0, "RPBE": 1.0}, "about_the_moments": "On the finer k-mesh r²SCAN+rVV10 gives the cell 0.56 μB, so these moments, and the splitting of any levels, come partly from the coarser one.", "highest_filled_and_lowest_empty_level_from_the_upper_vacuum_eV": {"r²SCAN+rVV10": [-5.16, -5.07], "HSE06+rVV10": [-5.18, -4.92]}, "energy_of_bending_the_sheet_alone_eV": 0.54}, "lower_minimum_away_from_the_opening": {"under_the_deepest_that_counts_eV": 0.21, "from_the_axis_A": 4.03, "nearest_neighbours_A": {"S": [2.26, 2.27, 2.28, 2.32]}, "sheet_bonds_opened": ["S–Sn from 2.55 to 5.19 Å", "S–Sn from 2.58 to 5.14 Å", "S–Sn from 2.57 to 4.50 Å"]}, "structures": {"about": "Cartesian positions in Å, from r²SCAN+rVV10, of the guest and of 24 of the sheet's atoms about its way.", "cell": [[14.62, 0.0, 0.0], [-7.31, 12.662, 0.0], [0.0, 0.0, 17.0]], "empty": ["Sn -1.66 0.96 0.51", "S -1.89 -1.12 -1.50", "Sn -3.61 4.19 0.14", "S -1.78 3.39 1.67", "S -3.45 1.99 -1.14", "Sn -0.08 -2.30 -0.35", "S 1.70 -3.05 1.30", "S 0.00 -4.39 -1.63", "Sn 1.95 1.22 -0.35", "S 3.49 0.05 1.30", "S 1.73 -1.00 -1.58", "Sn -0.02 4.22 0.03", "S 1.86 3.09 1.40", "S 0.03 2.20 -1.50", "S 0.00 6.36 1.47", "S -1.86 5.27 -1.41", "Sn 3.62 -2.09 -0.10", "Sn 3.67 4.26 -0.01", "S 3.81 2.20 -1.63", "S 1.82 5.29 -1.45", "Sn -5.43 1.03 0.14", "S -3.83 -0.15 1.67", "Sn -3.67 -2.10 0.03", "S -1.75 -3.16 1.40"], "landing_from_below": ["Al -1.85 1.35 -0.98", "Sn -1.38 0.34 2.38", "S -1.93 -0.87 -1.39", "Sn -3.78 4.28 -0.24", "S -1.69 2.57 0.99", "S -3.80 2.19 -1.74", "Sn -0.06 -1.84 0.33", "S 1.91 -3.15 1.60", "S -0.03 -3.95 -1.25", "Sn 1.99 1.12 -0.45", "S 3.60 0.10 1.35", "S 1.81 -1.13 -1.51", "Sn 0.06 4.17 -0.27", "S 1.81 3.09 1.21", "S 0.06 2.14 -1.91", "S -0.01 6.17 1.35", "S -1.85 5.22 -1.57", "Sn 3.64 -2.09 0.03", "Sn 3.69 4.27 -0.14", "S 3.83 2.19 -1.69", "S 1.87 5.34 -1.61", "Sn -5.48 1.07 -0.03", "S -3.79 -0.10 1.68", "Sn -3.67 -2.09 0.10", "S -1.98 -3.18 1.64"], "top_of_the_path": ["Al -0.22 1.81 2.49", "Sn -1.74 0.91 0.21", "S -1.84 -1.07 -1.47", "Sn -3.66 4.21 0.11", "S -1.75 3.47 1.77", "S -3.53 2.04 -1.24", "Sn -0.03 -2.32 -0.31", "S 1.73 -3.11 1.35", "S 0.00 -4.39 -1.61", "Sn 1.92 1.15 -0.34", "S 3.54 0.04 1.35", "S 1.75 -1.06 -1.61", "Sn -0.01 4.27 -0.02", "S 1.78 3.05 1.48", "S 0.00 2.22 -1.53", "S 0.04 6.36 1.47", "S -1.85 5.28 -1.42", "Sn 3.63 -2.10 -0.07", "Sn 3.69 4.27 -0.03", "S 3.76 2.17 -1.60", "S 1.83 5.30 -1.47", "Sn -5.47 1.03 0.13", "S -3.77 -0.12 1.62", "Sn -3.69 -2.12 0.06", "S -1.73 -3.13 1.41"]}, "notes_on_the_results": {"doubts": ["The finer k-mesh moved r²SCAN+rVV10's barrier from 0.76 to 0.92 eV, so it probably depends on the cell's size too."]}, "run_times": ["relaxation with r²SCAN+rVV10 in our DFT code (3 atoms): 7 s on 8 vCPUs (AMD EPYC).", "starting structures, relaxed by the learned potential PET-MAD-S 1.6 (47 atoms): 28 s on 4 vCPUs (AMD EPYC).", "r²SCAN+rVV10 relaxations in our DFT code, with searches for lower electronic states, 27 runs (47 to 48 atoms): 24 to 234 s each on 16 vCPUs (AMD EPYC, Intel Xeon).", "a search for resting places and paths, by the learned potential PET-MAD-S 1.6 (48 atoms): 454 s on 8 vCPUs (AMD EPYC).", "r²SCAN+rVV10 climbing elastic band in our DFT code, with a search for lower electronic states at its top, 7 runs (48 atoms): 428 to 770 s each on 16 vCPUs (AMD EPYC).", "single points in our DFT code, with searches for lower electronic states, by r²SCAN+rVV10, rev-vdW-DF2, RPBE, 6 runs (1 to 48 atoms): 78 to 321 s each on 16 vCPUs (AMD EPYC, AMD EPYC 9755).", "HSE06+rVV10 single point in our DFT code, started from r²SCAN+rVV10's, with searches for lower electronic states, 5 runs (1 to 48 atoms): 17 to 28 s each on one H200.", "single points in our DFT code, with searches for lower electronic states, by r²SCAN+rVV10 (47 atoms): 16 s on 16 vCPUs (AMD EPYC).", "r²SCAN+rVV10 relaxation of the solid metal in our DFT code (1 atoms): 9 s on 8 vCPUs (AMD EPYC)."]}